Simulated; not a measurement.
{"formula": "Ba2CoPdO6", "space_group": "C2/m", "property": "magnetic ground state among collinear orders", "method": {"name": "r²SCAN+U (U = 2.3 eV on Co)", "program": "dft", "known_error": "On oxides and halides with a U in our tests, it told rightly whether a magnet has a net moment or is an antiferromagnet in 158 of 184, missed measured ordered moments by 0.3 μB on average, and gave an order to 10 of 11 that really have none. Its competing phases and elements may have used any of our builds. Put on one zero, their energies agreed within 0.13 meV per atom in nine of ten, but about one magnetic run in fifty ended in another state."}, "notes": ["The moments are spins alone, and a site's is that within a sphere whose radius is about 0.4 of its atom's shortest bond.", "A label such as Co1 counts that element's sites, in the structure's order.", "With a U, an order of the d orbitals can distort a crystal far more than it really does."], "caution": "Some of these results are doubtful; see the notes after them.", "values": {"magnetic_order": "ferrimagnetic", "kind_of_order_is_decided_in_this_method": false, "net_moment_μB_per_formula_unit": 2.0, "magnetisation_T": 0.17, "site_moments_μB": {"Co1": 2.85, "Co2": -0.95, "Pd": 0.19, "O4": 0.08, "O1": 0.23, "O3": 0.15}, "spin_polarisation_at_fermi_level_percent": -97, "whole_band_gap_of_the_insulating_spin_eV": 1.22, "list_of_orders": [{"order": "the ground state's order (spins opposed in none of the Co1–Co1 pairs at 5.69 Å and all of the Co1–Co2 pairs at 5.70 Å)", "energy_meV_per_magnetic_atom": -1.4}, {"order": "parallel spins", "energy_meV_per_magnetic_atom": 0}, {"order": "spins opposed in half of the Co1–Co1 pairs at 5.69 Å and all of the Co1–Co2 pairs at 5.70 Å", "energy_meV_per_magnetic_atom": 8.3}, {"order": "spins opposed in all of the Co1–Co1 pairs at 5.69 Å and all of the Co1–Co2 pairs at 5.70 Å", "energy_meV_per_magnetic_atom": 11.0}]}, "structure": {"cell": {"a": 9.797, "b": 5.773, "c": 10.165, "beta": 110.43}, "sites": [["Ba", "4i", 0.1218, 0, 0.3747], ["Ba", "4i", 0.2924, 0, 0.8715], ["Co", "2a", 0, 0, 0], ["Co", "2d", 0, 0.5, 0.5], ["Pd", "4i", 0.408, 0, 0.233], ["O", "4i", 0.1971, 0, 0.1127], ["O", "4i", 0.3943, 0, 0.6193], ["O", "8j", 0.0415, 0.2505, 0.8759], ["O", "8j", 0.1199, 0.2783, 0.6264]], "relaxed_in": "r²SCAN+U (U = 2.3 eV on Co)", "starting_structure": "a calculated one from the Alexandria database"}, "ground_state": {"method": "r²SCAN+U", "program": "dft", "energy_above_hull_meV_per_atom": 50}, "notes_on_the_results": {"notes": ["By their coarse meshes of k-points, the list's energies can be several meV off.", "The polarisation is averaged over about 0.1 eV, and is negative since it favours the minority spin.", "The crystal's relaxation began in space group R-3m with 20 atoms in the primitive cell, and didn't keep that symmetry.", "The magnetic order is undecided, since the lowest states are too close to rank with confidence. One of them has a net moment of 3.0 μB per formula unit, and the values are for another. Spins are opposed in all of the Co1–Co2 pairs at 5.70 Å and in none of the Co1–Co1 pairs at 5.77 Å. The pairs that O bridges at over 140° are Co–O–Pd at 3.87 Å (180°) and 4.03 Å (176°), all parallel.", "This is the lowest state found from 22 collinear starts. The list's distances and energies, per Co, are from rougher runs with fewer k-points, on the structure relaxed from parallel spins. With the full k-points, and relaxed only where that promised a gain, this state lies 1.5 meV per Co below parallel spins. Relaxing this order promised next to no gain, so its structure is the one to which the parallel start relaxed. The list leaves out further states, from +10.5 up.", "The electrons with a U may settle in several states, and this is the lowest that a search found in this cell. The orbitals with a U have less symmetry than the starting structure, and the atoms were free to follow. A run that starts from free atoms' orbitals, with high parallel spins, ends instead in an insulator. That lies 82 meV per atom above the lowest state that a search of the orbitals finds, with both on a starting guess that a learned potential had relaxed and DFT hadn't.", "It is a half-metal, with its gap in the majority spin.", "The crystal comes out as a metal with its U, which suits insulators: a U favours moments, and an order of charges or orbitals that would open a gap can be missed."]}}